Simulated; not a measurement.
{"formula": "Rb3KAg2As2", "space_group": "Pm", "property": "Bader charges", "method": {"name": "r²SCAN+rVV10, with Bader's analysis of the density", "program": "our DFT code", "known_error": "In our tests on over 100 crystals, our DFT code's and VASP's mean charges of an element differed by 0.01 e in the median, and by about 0.3 e at most, in perchlorates, where our DFT code's match a calculation with all the electrons."}, "notes": ["A Bader charge is not an oxidation state: in a salt it's usually smaller, and in an alloy it also counts how the atoms share the space.", "Our own script averages the atoms' charges, and gives any maximum of the density on a bond between two like atoms of a non-metal or metalloid to those atoms.", "The remaining notes are on the crystal's structure and ground state.", "The gap in r²SCAN+rVV10 is typically 20 to 30% too narrow, by our tests."], "structure": {"cell": {"a": 6.427, "b": 6.079, "c": 6.617, "beta": 104.26}, "sites": [["Rb", "1a", 0, 0, 0], ["Rb", "1a", 0.3469, 0, 0.6625], ["Rb", "1b", 0.0722, 0.5, 0.369], ["K", "1b", 0.7262, 0.5, 0.7033], ["Ag", "2c", 0.5369, 0.2498, 0.1874], ["As", "1a", 0.7866, 0, 0.4446], ["As", "1b", 0.2929, 0.5, 0.926]], "relaxed_in": "r²SCAN+rVV10", "starting_structure": "a calculated one from the Open Quantum Materials Database"}, "values": {"mean_charges_e": {"Rb": 0.72, "K": 0.75, "Ag": -0.25, "As": -1.21}, "mean_basin_volumes_Å3": {"Rb": 29.0, "K": 23.5, "Ag": 30.3, "As": 39.7}}, "ground_state": {"method": "r²SCAN+rVV10", "program": "our DFT code", "energy_above_hull_meV_per_atom": 3, "magnetic_order": "none"}, "run_times": {"this_property": ["Our DFT code, r²SCAN+rVV10 single point with Bader charges (8 atoms, 150 k-points): 45 s on 4 vCPUs (Intel Xeon)."]}}